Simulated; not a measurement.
{"formula": "HfMnFe", "space_group": "Imma", "property": "electric field gradients and quadrupole couplings", "method": {"name": "r²SCAN", "program": "dft", "known_error": "In our tests on 74 crystals, none a known magnet or with a U, 83 quadrupole couplings lay typically 10% from the measured ones, but small ones can be far off, and in four salts with nearly degenerate d orbitals Fe's Mössbauer splittings were mostly 1.6 to 3 times too large."}, "notes": ["The gradients are for atoms at rest. Vzz is the tensor's principal value of largest size. A coupling is the size of eQVzz/h, for the isotope's tabulated quadrupole moment Q (Stone, IAEA, INDC(NDS)-0833, 2021).", "Spin–orbit coupling is left out, which can move the gradients at and beside Hf. In our tests it moved some heavy elements' by next to nothing, and Bi's in Bi₂Se₃ by over half.", "The gradients are those of the magnetic state, whose order, uneven filling of the orbitals or slight distortion can give a site a gradient or an asymmetry that the structure's symmetry forbids. Where it makes a site's atoms differ, the largest is given. An NQR line leaves out the hyperfine field of that order, which would split it.", "The remaining notes are on the crystal's structure and ground state.", "r²SCAN puts the magnetic metals Cr, Fe and Co too low in energy beside many of their compounds, so one that has been made can seem unstable, most of all where that element is among its competing phases.", "r²SCAN can give a metal moments that are too large, or that the real one lacks, and can choose the wrong order."], "caution": "Some of these results are doubtful; see the notes after them.", "values": {"sites": {"Hf": {"Vzz_1e21_V_per_m2": 2.74, "asymmetry": 0.78, "isotope": "177Hf", "quadrupole_coupling_size_MHz": 223, "highest_NQR_line_MHz": 44.7}, "Mn": {"Vzz_1e21_V_per_m2": -3.34, "asymmetry": 0.09, "Vzz_axis": "at 36° to its shortest bond (to Fe)", "isotope": "55Mn", "quadrupole_coupling_size_MHz": 26.6, "highest_NQR_line_MHz": 7.98}, "Fe": {"Vzz_1e21_V_per_m2": -3.69, "asymmetry": 0.24}}}, "structure": {"cell": {"a": 5.094, "b": 4.915, "c": 7.004}, "sites": [["Hf", "4e", 0, 0.25, 0.6263], ["Mn", "4c", 0.25, 0.25, 0.25], ["Fe", "4a", 0, 0, 0]], "relaxed_in": "r²SCAN", "starting_structure": "a calculated one from the Alexandria database"}, "ground_state": {"method": "r²SCAN", "program": "dft", "energy_above_hull_meV_per_atom": 59, "magnetic_order": "ferrimagnetic"}, "notes_on_the_results": {"notes": ["Among the atoms of Mn, Vzz lies along 2 different directions.", "By Löwdin's projections, Mn's d orbitals hold 5.83 electrons, and dxy + dx²−y² − (dxz + dyz)/2 − dz² is −0.07, with z along the axis of Vzz. These counts move charge from anions to cations, so they compare only between sites with like neighbours, and to about 0.03 electron. A positive imbalance makes Vzz more positive, but uneven p orbitals, which aren't counted, often outweigh it.", "At Hf and Fe, a coarser mesh of k-points may change the gradient by up to a quarter, or by 0.04 × 10²¹ V/m² where it is small."]}, "run_times": {"this_property": ["r²SCAN single point with electric field gradients, 2 runs (6 atoms, spin-polarised): 53 s (13×13×13 k-mesh) and 99 s (17×17×17 k-mesh) on 16 vCPUs (AMD EPYC).", "r²SCAN single point (6 atoms, 10×10×10 k-mesh, spin-polarised): 99 s on 4 vCPUs (AMD EPYC).", "Together these used 47 vCPU-minutes."]}}